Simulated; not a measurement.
{"formula": "Ni4IrPd3", "space_group": "I4/mmm", "property": "magnetic ground state among collinear orders", "method": {"name": "r²SCAN", "program": "dft", "known_error": "On metals of V to Ni other than oxides and halides in our tests, it told rightly whether a magnet has a net moment or is an antiferromagnet in 82 of 96, made strong magnets' net moments 14% too large on average, and gave moments to 13 of 22 that have no magnetic order. Its competing phases and elements may have used any of our builds. Put on one zero, their energies agreed within 0.13 meV per atom in nine of ten, but about one magnetic run in fifty ended in another state."}, "notes": ["The moments are spins alone, and a site's is that within a sphere whose radius is about 0.4 of its atom's shortest bond.", "A label such as Pd1 counts that element's sites, in the structure's order.", "The values with spin–orbit coupling rest on a further run, with no atom moved and the spins started along c. All the others leave it out.", "Moments that are too large can reverse the polarisation's sign, as they do in iron.", "In our tests r²SCAN made most magnetic metals' net moments too large, a few by over half. A weak moment can be several times too large, and even a large one may not be real.", "The magnetic orders were compared without spin–orbit coupling, which is strong on Ir, and can change which is lowest."], "caution": "Some of these results are doubtful; see the notes after them.", "structure": {"cell": {"a": 3.824, "c": 14.068}, "sites": [["Ni", "8g", 0, 0.5, 0.1223], ["Ir", "2a", 0, 0, 0], ["Pd", "2b", 0, 0, 0.5], ["Pd", "4e", 0, 0, 0.2521]], "relaxed_in": "r²SCAN", "starting_structure": "a calculated one from the Alexandria database"}, "values": {"magnetic_order": "ferromagnetic", "kind_of_order_is_decided_in_this_method": true, "net_moment_μB_per_formula_unit": 5.67, "magnetisation_T": 0.64, "site_moments_μB": {"Ni": 0.99, "Ir": 0.98, "Pd1": 0.4, "Pd2": 0.33}, "spin_polarisation_at_fermi_level_percent": -63, "with_spin_orbit": {"sizes_of_spin_moments_μB": {"Ni": 0.97, "Ir": 0.92, "Pd": 0.35}, "net_spin_moment_μB_per_formula_unit": 5.53}, "without_it_on_the_same_k_points": {"sizes_of_spin_moments_μB": {"Ni": 0.99, "Ir": 0.98, "Pd": 0.35}, "net_spin_moment_μB_per_formula_unit": 5.69}, "list_of_orders": [{"order": "parallel spins", "energy_meV_per_magnetic_atom": 0}, {"order": "spins opposed in none of the Ni–Ni pairs at 2.70 Å, none at 3.45 Å and all at 3.60 Å", "energy_meV_per_magnetic_atom": 14.0}, {"order": "spins opposed in all of the Ni–Ni pairs at 2.70 Å, all at 3.45 Å and all at 3.60 Å (no moment on Ir and no moment on Pd)", "energy_meV_per_magnetic_atom": 45}, {"order": "spins opposed in none of the Ni–Ni pairs at 2.70 Å, all at 3.45 Å and all at 3.60 Å (no moment on Ir and no moment on Pd)", "energy_meV_per_magnetic_atom": 63}]}, "ground_state": {"method": "r²SCAN", "program": "dft", "energy_above_hull_meV_per_atom": 72}, "notes_on_the_results": {"notes": ["By their coarse meshes of k-points, the list's energies can be several meV off.", "The polarisation is averaged over about 0.1 eV, and is negative since it favours the minority spin.", "This is the lowest state found from 25 collinear starts. The list's distances and energies, per Ni or Ir atom, are from rougher runs with fewer k-points, on the structure relaxed from parallel spins. With the two compared states relaxed and with the full k-points, the best other state lies 17.3 meV per Ni or Ir atom higher. The list leaves out further states, from +65 up."]}}